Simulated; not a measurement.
{"formula": "LiSrBi", "space_group": "Pnma", "property": "surface energy and band edges", "of": {"face": "(1 0 0)", "termination": "half a plane of Sr, with Li at 1.26 Å, Bi at 1.79 Å, Bi at 2.22 Å, Li at 2.75 Å, 2 Sr at 4.04 Å and Li at 5.34 Å beneath it as cut"}, "method": {"name": "r²SCAN+rVV10 on a slab, with HSE06 for the band edges that are marked so", "program": "dft", "known_error": "In our tests on ten faces, ionisation energies were on average 0.4 eV off in HSE06 and 0.8 in r²SCAN, and up to 1.1 and 1.7 too low (MgO), and seven faces' affinities 0.3 and 0.4 eV off on average, and up to 0.9 and 1.2; the surface energy is untested."}, "notes": ["The band edges are the crystal's own, and leave out the face's states in the gap.", "The cut leaves half of one plane on each side, and a face that ends in a whole plane can have very different values.", "The slab is bare and stoichiometric. A learned potential (PET-OMat) chose its cut and starting positions, from which r²SCAN+rVV10 relaxed it, with its middle held. A reconstruction may have been missed.", "The remaining notes are on the crystal's structure and ground state.", "The ground state's two gaps alone don't show whether spin–orbit coupling has inverted the bands.", "Without spin–orbit coupling, the gap in r²SCAN+rVV10 of a compound of Pb, Bi or Po can be far wider than the real one, as it is in PbTe and Bi₂Te₃.", "With spin–orbit coupling a gap in r²SCAN+rVV10 is usually too narrow, unless the bands are inverted, so it needn't be nearer the real one than the gap without."], "caution": "Some of these results are doubtful; see the notes after them.", "structure": {"cell": {"a": 8.148, "b": 4.894, "c": 8.594}, "sites": [["Li", "4c", 0.1589, 0.25, 0.0753], ["Sr", "4c", 0.0038, 0.25, 0.7077], ["Bi", "4c", 0.276, 0.25, 0.4062]], "relaxed_in": "r²SCAN+rVV10", "starting_structure": "a calculated one from the Materials Project", "slab": {"atoms": 36, "thickness_A": 24.4, "surface_cell": {"a": 4.89, "b": 8.59, "gamma": 90.0}}}, "values": {"surface_energy_J_per_m2": 0.79, "ionisation_energy_eV": 1.81, "electron_affinity_eV": 0.89, "ionisation_energy_hse06_eV": 1.81, "electron_affinity_hse06_eV": 0.76, "gap_at_face_eV": 0.32, "empty_surface_states_below_conduction_bottom_eV": 0.6, "tensile_surface_stress_averaged_over_directions_N_per_m": 0.1, "outer_atoms_move_out_from_slab_middle_A": {"Sr": -0.31}}, "ground_state": {"method": "r²SCAN+rVV10", "program": "dft", "energy_above_hull_meV_per_atom": 0, "magnetic_order": "none"}, "notes_on_the_results": {"notes": ["The lowest of the face's empty states lies only 1.49 eV under the vacuum level, and so may reach well outside the face.", "The cut breaks 14.3 Sr–Bi (3.48 to 3.80 Å) and 4.8 Li–Bi (3.12 Å) bonds per nm², besides 14.3 Li–Sr (3.35 to 3.72 Å) contacts, for the two new faces together.", "The values leave out spin–orbit coupling, which takes the crystal's gap from 0.92 to 0.42 eV, and can move both band edges. If it inverts the bands, the real face may have states that cross the gap.", "The remaining notes are on the crystal's structure and ground state.", "Only estimates put some other structures of this formula higher, so one may still be lower. They rest partly on a stored DFT result in the DFT code's r²SCAN, shifted by a fit to the scale of the DFT code's r²SCAN+rVV10, and partly on a structure that a learned potential relaxed, and DFT didn't."]}, "run_times": {"this_property": ["The learned potential PET-OMat, first guess at the structure, which DFT may not use (12 atoms): 7 s on 4 vCPUs (AMD EPYC).", "The learned potential PET-OMat, screening and relaxations of candidate slabs, 4 runs (at most 128 atoms): from 33 s (1 face) to 3.7 min (13 faces) on 16 vCPUs (AMD EPYC), summing to 5.7 min.", "r²SCAN+rVV10 relaxation in a fixed cell, 10 runs (cell with vacuum): from 15 s (24 atoms, 15 k-points, 6 steps) to 58 s (24 atoms, 15 k-points, 5 steps) on 16 vCPUs, summing to 6.2 min.", "r²SCAN+rVV10 single point, 10 runs (cell with vacuum): from 9 s (24 atoms, 18 k-points) to 75 s (36 atoms, 24 k-points) on 16 vCPUs, summing to 5.7 min.", "r²SCAN+rVV10 single point, 8 runs: from 24 s (12 atoms, 108 k-points) to 50 s (24 atoms, 8 k-points, cell with vacuum) on 4 vCPUs (Intel Xeon), summing to 4.9 min.", "r²SCAN+rVV10 single point with band energies, 5 runs (36 atoms, cell with vacuum): from 34 s (18 k-points, bands at 18 k-points) to 1.8 min (24 k-points, bands at 22 k-points) on 16 vCPUs, summing to 5.8 min.", "r²SCAN+rVV10 single point with band energies (12 atoms, 54 k-points, bands at 1 k-point): 16 s on 4 vCPUs (Intel Xeon).", "HSE06 single point with band energies (12 atoms, 54 k-points, bands at 1 k-point): 13 s on 16 vCPUs (AMD EPYC).", "HSE06 single point, 5 runs (24 atoms, 8 k-points, cell with vacuum): 42 s to 2.0 min each on 16 vCPUs, summing to 7.5 min.", "Together these used 8.6 vCPU-hours.", "These runs were for 5 cuts of its faces together."]}}